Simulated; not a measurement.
{"formula": "Ni5Sb2", "space_group": "C2/m", "property": "Bader charges", "method": {"name": "r²SCAN, with Bader's analysis of the density", "program": "our DFT code", "known_error": "In our tests on over 100 crystals, our DFT code's and VASP's mean charges of an element differed by 0.01 e in the median, and by about 0.3 e at most, in perchlorates, where our DFT code's match a calculation with all the electrons."}, "notes": ["A Bader charge is not an oxidation state: in a salt it's usually smaller, and in an alloy it also counts how the atoms share the space.", "Our own script averages the atoms' charges, and gives any maximum of the density on a bond between two like atoms of a non-metal or metalloid to those atoms.", "Electrons between the atoms, as in an electride, count as an atom's unless the density has a maximum there.", "The values leave out spin–orbit coupling.", "The remaining notes are on the crystal's structure and ground state.", "A measured crystal that otherwise matches it is reported with a distortion to a lower symmetry, which the calculated one lacks."], "caution": "The crystal's structure or ground state is in some doubt; see the notes after the results.", "values": {"mean_charges_e": {"Ni": -0.1, "Sb": 0.24}, "mean_basin_volumes_Å3": {"Ni": 11.5, "Sb": 17.8}}, "structure": {"cell": {"a": 12.844, "b": 5.397, "c": 6.078, "beta": 117.94}, "sites": [["Ni", "4g", 0, 0.249, 0], ["Ni", "4i", 0.1036, 0, 0.4039], ["Ni", "4i", 0.3735, 0, 0.1519], ["Ni", "8j", 0.23, 0.2492, 0.2566], ["Sb", "4i", 0.1261, 0, 0.8487], ["Sb", "4i", 0.3955, 0, 0.599]], "relaxed_in": "r²SCAN", "starting_structure": "a measured one from the Crystallography Open Database"}, "ground_state": {"method": "r²SCAN", "program": "our DFT code", "energy_above_hull_meV_per_atom": 21, "magnetic_order": "none"}, "notes_on_the_results": {"notes": ["The remaining notes are on the crystal's structure and ground state.", "The crystal's relaxation began in space group C2 with 14 atoms in the primitive cell, and ended within 0.03 Å of the higher symmetry of space group C2/m.", "Learned potentials relaxed some other structures of this formula and put them higher, and DFT didn't calculate them, so one may still be lower."]}, "run_times": {"this_property": ["Our DFT code, r²SCAN single point with Bader charges (14 atoms, 560 k-points): 29 s on 16 vCPUs (AMD EPYC)."]}}